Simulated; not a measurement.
{"formula": "Tl2MnCl6", "space_group": "Fm-3m", "property": "Bader charges", "method": {"name": "r²SCAN+U+rVV10 (U = 1.7 eV on Mn), with Bader's analysis of the density", "program": "our DFT code", "known_error": "In our tests on over 100 crystals, our DFT code's and VASP's mean charges of an element differed by 0.01 e in the median, and by about 0.3 e at most, in perchlorates, where our DFT code's match a calculation with all the electrons."}, "notes": ["A Bader charge is not an oxidation state: in a salt it's usually smaller, and in an alloy it also counts how the atoms share the space.", "Our own script averages the atoms' charges, and gives any maximum of the density on a bond between two like atoms of a non-metal or metalloid to those atoms.", "The values leave out spin–orbit coupling.", "The remaining notes are on the crystal's structure and ground state.", "In our tests on five chlorides and bromides, the gap in r²SCAN with a U was up to 1.5 eV too narrow.", "r²SCAN+U+rVV10 can choose the wrong magnetic order, or give one to a crystal that really has none."], "values": {"mean_charges_e": {"Tl": 0.8, "Mn": 1.66, "Cl": -0.54}, "mean_basin_volumes_Å3": {"Tl": 28.4, "Mn": 8.2, "Cl": 26.3}}, "structure": {"cell": {"a": 9.627}, "sites": [["Tl", "8c", 0.25, 0.25, 0.25], ["Mn", "4a", 0, 0, 0], ["Cl", "24e", 0.2374, 0, 0]], "relaxed_in": "r²SCAN+U+rVV10 (U = 1.7 eV on Mn)", "starting_structure": "a calculated one from the Alexandria database"}, "ground_state": {"method": "r²SCAN+U+rVV10", "program": "our DFT code", "energy_above_hull_meV_per_atom": 46, "magnetic_order": "antiferromagnetic"}, "run_times": {"this_property": ["Our DFT code, r²SCAN+U+rVV10 single point with Bader charges (18 atoms, 108 k-points, spin-polarised): 32 s on 16 vCPUs (Intel Xeon)."]}}